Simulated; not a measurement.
{"formula": "TaFeCo2", "space_group": "P4/mmm", "property": "orbital make-up of the electronic states", "method": {"name": "r²SCAN, with Löwdin's projections of the states", "program": "our DFT code", "known_error": "In our tests on 61 crystals, our DFT code and VASP agreed within 0.05 eV on a centre and 1 point on a share nine times in ten, but another choice of orbitals often changes a share by 10 to 60% of itself, and typically moves a centre by 0.1 eV, or by 0.3 for an early metal's d and 0.7 for a metal's p."}, "notes": ["Our DFT code projects the states on free atoms' orbitals, made orthogonal by Löwdin's method, and our own script averages over energy, so counts and shares are approximate.", "A shell's centre is the mean energy of the middle 80% of its filled states, over all its element's atoms, and its marks are the means around their 10% and 90% points. Its count includes its share of the bonds, so a formally empty shell has one too.", "Energies are from the Fermi level, and states are counted down to −12 eV, or −17 for Ta 5d. A shell may have gaps between its marks, so its centre is a mean and needn't be a level. Weight in a distant band can pull a mark far out, and the centre too.", "Densities of states are of both spins, and are converged to about 5%, except beside narrow peaks and in dips. Those at the Fermi level are averaged over about 0.1 eV, so beside a steep edge they take in its tail.", "The rest of the states lies in shells that aren't named, such as most elements' outer s, or in no orbital, as between the atoms. Most metals' empty p shells aren't projected on, so their neighbours' counts and shares take in part of that weight.", "These states are calculated without spin–orbit coupling, which would split Ta 5d.", "The remaining notes are on the crystal's structure and ground state.", "r²SCAN puts the magnetic metals Cr, Fe and Co too low in energy beside many of their compounds, so one that has been made can seem unstable, most of all where that element is among its competing phases.", "r²SCAN can give a metal moments that are too large, or that the real one lacks, and can choose the wrong order."], "values": {"filled_shells": {"Ta 5d": {"electrons_per_atom": 4.1, "centre_eV": -3.35, "lower_mark_eV": -5.2, "upper_mark_eV": -1.2}, "Fe 3d": {"electrons_per_atom": 6.7, "centre_eV": -2.66, "lower_mark_eV": -4.5, "upper_mark_eV": -0.7}, "Co 3d": {"electrons_per_atom": 7.9, "centre_eV": -2.03, "lower_mark_eV": -4.0, "upper_mark_eV": -0.6}}, "states_at_the_fermi_level_per_eV_per_atom": 0.62, "mean_states_per_eV_per_atom_in_ranges_from_the_fermi_level": {"−1.5 to 0 eV": 1.36, "−0.3 to 0 eV": 0.79, "0 to 0.3 eV": 0.43, "0 to 1.5 eV": 0.91}, "shares_at_the_fermi_level_percent": {"Co 3d": 50, "Fe 3d": 33, "Ta 5d": 8, "the rest": 8}, "states_at_the_fermi_level_per_eV_per_atom_of_its_element": {"Ta 5d": 0.21, "Fe 3d": 0.82, "Co 3d": 0.62}}, "structure": {"cell": {"a": 3.741, "c": 3.484}, "sites": [["Ta", "1a", 0, 0, 0], ["Fe", "1c", 0.5, 0.5, 0], ["Co", "2e", 0, 0.5, 0.5]], "relaxed_in": "r²SCAN", "starting_structure": "a calculated one from the Alexandria database"}, "ground_state": {"method": "r²SCAN", "program": "our DFT code", "energy_above_hull_meV_per_atom": 181, "magnetic_order": "ferromagnetic"}, "notes_on_the_results": {"notes": ["Within 1.5 eV of the Fermi level the density of states, per eV and atom and averaged over about 0.1 eV, is highest (2.08) at the lower end of that range. Within 1.5 eV of the Fermi level it is lowest (0.31) at +0.40 eV."]}, "run_times": {"this_property": ["Our DFT code, r²SCAN single point with density of states (4 atoms, 10×10×10 k-mesh, 6,156-point k-mesh for the density of states, spin-polarised): 56 s on 4 vCPUs (AMD EPYC)."]}}